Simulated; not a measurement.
{"property": "migration barrier of a dopant or an impurity", "host": "ZnS", "host_structure": "zinc-blende", "guest": "Ag", "defect": "interstitial Ag", "charge": 1, "unpaired_electrons": 0, "choice_of_charge": "A rough first look in r²SCAN tried the charges +2, +1 and 0, and set aside +2, for which it had no lowest form that held its carriers. This one was taken as the lowest of the rest over part of the gap. It needn't be the stable one at a given Fermi level.", "definition": "The highest point of the lowest path that was found on which the guest can travel without end in at least one direction, counted from the defect's lowest form (a form is a relaxed local minimum), at a fixed charge and spin. As for diffusion in equilibrium, the path needn't pass through that form, though a guest that starts there has to get out of it first. The guest may take a host atom's site while that atom stays beside it (within 3.3 Å for the lowest form, unless the path has a lower one, and about 4.7 Å on the way, or 0.3 Å more in the larger cell). It leaves out the energy to form the defect, and any trapping at others.", "method": "Plane-wave PAW DFT in our DFT code, on the host's r²SCAN lattice, with the supercell fixed and all atoms free. Forms were relaxed from many starts and joined by climbing-image elastic bands, in r²SCAN at 420 eV, in 64 sites with 2×2×2 k-points. The search then went on from its low forms and hops in 216 sites with one mean-value k-point. In all it took 45 relaxations and 10 bands in r²SCAN. r²SCAN's barrier is from single points on the deciding structures, at 520 eV with 2×2×2 k-points. HSE06's adds to each of those the change from r²SCAN to HSE06 in the 64-site cell, where both relaxed the forms and the bands. HSE06 had no search of its own. The barrier has no spin polarisation. Single points at 420 eV, with the searches' k-points, then tested the lowest form and the highest saddle against r²SCAN's triplet and, if that lay under 2.5 eV above, against a start with opposite spins. Warnings about magnetism can come from those. A charged cell has a uniform background, and no correction, which would nearly cancel in a barrier. There is no zero-point, thermal, spin–orbit or added dispersion term.", "known_errors": "Against measured barriers of interstitials, r²SCAN missed 13 in covalent semiconductors, mostly silicon, by 0.11 eV on average (at worst 0.75 too low); 5 of H, Li and He in TiO₂, SnO₂ and In₂O₃ by 0.42 eV on average (at worst 1.15 too low); and 10 loosely measured ones, most in nitrides, by 0.43 eV on average (at worst 1.15 too low). HSE06 did about as well. None was of a halogen or in HfO₂, ZrO₂ or Al₂O₃, and a measured barrier can include trapping or be along a harder direction. The search can miss a lower form or path. A second one, with other random starts and twice the effort, moved 3 of 97 barriers by over 0.1 eV. VASP, on the same structures, came within 0.02 eV of 18 r²SCAN barriers of closed-shell defects in hosts with a gap, on average, and 0.11 at worst.", "migration_barrier_eV": {"r2SCAN": 0.27, "HSE06": 0.29}, "r2SCAN_barrier_is_for_travel": "in all three dimensions", "directions": {"about": "These are r²SCAN's as relaxed, and those by extent count from form A. Directions and planes are in the conventional cell, and stand for their equivalents, which together may span more dimensions than one path does. All but the lowest had a lighter search, and so are upper bounds.", "r2SCAN_barriers_by_extent_of_travel_eV": {"in all three dimensions": 0.26}}, "path": {"about": "Structures and energies here are r²SCAN's as relaxed, before the final single points, and energies count from form A. A letter stands for all of a form's copies by symmetry, and a hop may be taken either way. Up to five of the lowest forms are listed, with those on the path. Other atoms than those named may lie well off their sites.", "forms": {"A": {"r2SCAN_energy_eV": 0.0, "is": "Ag between the sites. Nearest to the guest are 4 Zn at 2.56 Å and 6 S at 2.74 Å."}, "B": {"r2SCAN_energy_eV": 0.04, "is": "Ag between the sites. Nearest to the guest are 4 S at 2.48 to 2.49 Å and 6 Zn at 2.81 to 2.82 Å."}}, "hops": [{"hop": 1, "between": ["B", "A"], "largest_moves": "Ag by 2.3 Å", "r2SCAN_energies_along_it_eV": [0.04, 0.17, 0.26, 0.21, 0.07, 0.0], "is_the_highest": true}], "a_sequence_of_hops_that_repeats": [1, 1], "at_the_highest_saddle": "Nearest to the guest are 3 S at 2.42 Å and 3 Zn at 2.54 Å."}, "r2SCAN_as_relaxed_by_sites_in_the_supercell_eV": {"64": 0.28, "216": 0.27, "64, for the larger cell's form and saddle": 0.28}, "structures": {"about": "The cells are the host's r²SCAN ones. The atoms are those within 4.5 Å of the guest, in Å from it, as r²SCAN relaxed them. The saddle needn't lie beside the lowest form.", "space_group": "F-43m (216)", "conventional_cell_ang": [[5.389, 0.0, 0.0], [0.0, 5.389, 0.0], [0.0, 0.0, 5.389]], "supercell_ang": [[0.0, -16.167, 0.0], [-16.167, 0.0, 0.0], [0.0, 0.0, -16.167]], "lowest_form": ["Ag 0.00 0.00 0.00", "Zn -1.48 1.48 -1.48", "Zn -1.48 -1.48 1.48", "Zn 1.48 -1.48 -1.48", "Zn 1.48 1.48 1.48", "S -2.74 0.00 0.00", "S 0.00 0.00 -2.74", "S 0.00 2.74 0.00", "S 0.00 -2.74 0.00", "S 2.74 0.00 0.00", "S 0.00 0.00 2.74"], "highest_saddle": ["Ag 0.00 0.00 0.00", "S 0.76 -0.76 2.17", "S -2.17 -0.76 -0.76", "S 0.76 2.17 -0.76", "Zn 2.31 0.73 0.74", "Zn -0.75 -2.31 0.73", "Zn -0.73 0.75 -2.31", "S -1.97 1.97 1.97", "Zn 2.03 -2.03 -2.03", "Zn -0.65 0.65 3.40", "Zn -0.65 3.41 0.65", "Zn -3.41 0.65 0.65", "S 0.69 -3.42 -0.69", "S 3.42 -0.69 -0.69", "S 0.69 -0.69 -3.42"]}, "warnings_in_any_run_including_those_set_aside": {"cutoff_below_recommended": "The cutoff of 420 eV is below the recommended 500 eV.", "lost_moment": "An atom or the cell lost its initial magnetic moment.", "neb_end_point": "The last end point is at least 0.052 eV higher than another geometry on the same side of the energy maximum, so the barrier from this end point is underestimated."}, "run_times": ["a first look at one charge, with several r²SCAN relaxations side by side, in our DFT code (65 atoms): 402 s on 16 vCPUs (AMD EPYC).", "a stretch of the search, which is many r²SCAN relaxations and elastic bands, in our DFT code, 2 runs (65 to 217 atoms): 1,480 to 2,418 s each on 16 vCPUs (AMD EPYC).", "r²SCAN single point, in our DFT code, 2 runs (65 atoms): 45 to 48 s each on 16 vCPUs (AMD EPYC).", "r²SCAN single point, at the higher cutoff and on the finer mesh, in our DFT code, 3 runs (217 atoms): 317 to 329 s each on 16 vCPUs (AMD EPYC).", "relaxations in r²SCAN and then in HSE06, in our DFT code, 2 runs (65 atoms): 144 to 158 s each on 16 vCPUs (AMD EPYC).", "elastic bands in r²SCAN and then in HSE06, with their ends' relaxations, in our DFT code (65 atoms): 516 s on 16 vCPUs (AMD EPYC).", "HSE06 single point, in our DFT code (65 atoms): 148 s on 16 vCPUs (AMD EPYC).", "r²SCAN single points that test a closed shell against spin-polarised states, in our DFT code, 3 runs (65 to 217 atoms): 112 to 363 s each on 16 vCPUs (AMD EPYC)."]}